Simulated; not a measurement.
{"formula": "CaH4As2O8", "space_group": "P-1", "property": "band gap", "method": {"name": "HSE06, without phonons or spin–orbit coupling, but for the values that name the coupling", "program": "dft"}, "notes": ["Coordinates of k are in the reciprocal axes of the conventional cell."], "values": {"band_gap_eV": 6.09, "gap_type": "indirect", "valence_top_at": "zone-boundary point k = (0, 0.5, −0.5)", "conduction_bottom_at": "Γ", "least_direct_gap_eV": 6.15, "least_direct_gap_at": "Γ", "band_gap_with_spin_orbit_eV": 6.09}, "structure": {"cell": {"a": 5.724, "b": 7.681, "c": 8.545, "alpha": 110.28, "beta": 109.77, "gamma": 92.68}, "sites": [["Ca", "2i", 0.1866, 0.8116, 0.4163], ["H", "1a", 0, 0, 0], ["H", "1h", 0.5, 0.5, 0.5], ["H", "2i", 0.1401, 0.6056, 0.7614], ["H", "2i", 0.2243, 0.4841, 0.0085], ["H", "2i", 0.4227, 0.1766, 0.0691], ["As", "2i", 0.1704, 0.2326, 0.3135], ["As", "2i", 0.4851, 0.239, 0.8427], ["O", "2i", 0.0251, 0.0924, 0.3759], ["O", "2i", 0.0327, 0.4331, 0.3284], ["O", "2i", 0.1607, 0.1361, 0.1012], ["O", "2i", 0.2201, 0.3248, 0.8131], ["O", "2i", 0.2616, 0.5987, 0.1206], ["O", "2i", 0.4237, 0.7908, 0.9539], ["O", "2i", 0.4714, 0.3325, 0.4564], ["O", "2i", 0.497, 0.9405, 0.3267]], "relaxed_in": "r²SCAN", "starting_structure": "a measured one from the Crystallography Open Database"}, "ground_state": {"method": "r²SCAN", "program": "dft", "energy_above_hull_meV_per_atom": 23, "band_gap_eV": 4.84, "magnetic_order": "none"}, "notes_on_the_results": {"notes": ["Spin–orbit coupling doesn't change the gap in r²SCAN on this structure, and so is taken not to change HSE06's."], "on_the_method": {"known_error": "In our tests on 19 crystals other than halides to which it gave over 6 eV, HSE06 missed the measured gap, mostly an edge of absorption, by 0.65 eV on average, and was usually too narrow."}}, "run_times": {"this_property": ["HSE06 single point with band energies (30 atoms, 24 k-points, bands at 5 k-points): 39 s on 16 vCPUs (AMD EPYC).", "r²SCAN+SOC single point with band energies (30 atoms, 36 k-points, with a search for the band edges over many further k-points): 26 s on 16 vCPUs (AMD EPYC).", "Together these used 17 vCPU-minutes.", "Of these, the runs added for a study of the band edges with spin–orbit coupling (methods run: r²SCAN+SOC) used 6.9 vCPU-minutes.", "A calculation may also rest on runs that weren't added for it."]}}